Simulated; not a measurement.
{"formula": "Ca3Ga4Ge2", "space_group": "C2/m", "property": "relaxed structure and formation energy", "method": {"name": "r²SCAN", "program": "dft", "known_error": "On alloys and other crystals with few anions or none in our tests, it missed measured formation enthalpies by 0.05 eV per atom and volumes by 1.5% on average. Its competing phases and elements may have used any of our builds. Put on one zero, their energies agreed within 0.13 meV per atom in nine of ten, but about one magnetic run in fifty ended in another state."}, "notes": ["A learned potential took the relaxation's first steps, and DFT finished it. No distortion of lower symmetry was looked for, except any that an order of spins or orbitals brings, so the crystal may be unstable against one.", "The hull is built from a list of measured and predicted phases of these elements, in the same method. Most of those were relaxed by a learned potential and then loosely by DFT, which in a few left the potential's cell as it was.", "The states at the Fermi level are averaged over about 0.1 eV.", "A label such as Ca1 counts that element's sites, in the structure's order.", "The formation energy is relative to fcc Ca, α-Ga and diamond Ge.", "Our list of phases has no other structure of this formula, so none was compared."], "values": {"formation_energy_eV_per_atom": -0.609, "energy_above_hull_meV_per_atom": 4, "cohesive_energy_eV_per_atom": 3.43, "band_gap_eV": 0.0, "states_at_fermi_level_per_eV_per_atom": 0.24, "unenhanced_sommerfeld_coefficient_mJ_per_K2_per_mol_of_atoms": 0.57, "density_g_per_cm3": 4.47, "volume_Å3_per_atom": 22.45, "magnetic_order": "none", "dimensions_of_bonding": 3, "is_polar": false, "nearest_neighbours_Å": {"Ga–Ga": 2.41, "Ga–Ge": 2.46, "Ca–Ga": 3.1}, "neighbours": {"Ca1": "8 Ga (2 at 3.10, 2 at 3.15 and 4 at 3.41 Å) and 4 Ge at 3.35 Å", "Ca2": "8 Ga at 3.12 to 3.47 Å and 4 Ge (3 at 3.17 and 1 at 3.44 Å)", "Ga1": "1 Ga at 2.44 Å, 2 Ge at 2.47 Å and 6 Ca at 3.10 to 3.47 Å", "Ga2": "2 Ga at 2.41 Å, 1 Ge at 2.46 Å and 6 Ca at 3.15 to 3.41 Å", "Ge": "3 Ga (1 at 2.46 and 2 at 2.47 Å) and 6 Ca (3 at 3.17, 2 at 3.35 and 1 at 3.44 Å)"}, "lowest_mixture_of_other_formulas": [{"formula": "CaGaGe", "space_group": "P6_3/mmc", "share_of_atoms": 0.667, "formation_energy_eV_per_atom": -0.619, "structure_is_from": "the Materials Project"}, {"formula": "CaGa2", "space_group": "P6_3/mmc", "share_of_atoms": 0.333, "formation_energy_eV_per_atom": -0.601, "structure_is_from": "the Materials Project"}], "energy_above_that_mixture_meV_per_atom": 4}, "structure": {"cell": {"a": 11.487, "b": 4.191, "c": 8.483, "beta": 98.31}, "sites": [["Ca", "2a", 0, 0, 0], ["Ca", "4i", 0.3284, 0, 0.3366], ["Ga", "4i", 0.0316, 0, 0.3687], ["Ga", "4i", 0.2634, 0, 0.9354], ["Ge", "4i", 0.3802, 0, 0.7142]], "relaxed_in": "r²SCAN", "before_relaxation": {"source": "a calculated one from the Alexandria database", "space_group": "C2/m", "cell": {"a": 11.5, "b": 4.26, "c": 8.532, "beta": 99.55}, "sites": [["Ca", "2a", 0, 0, 0], ["Ca", "4i", 0.3251, 0, 0.3395], ["Ga", "4i", 0.0241, 0, 0.3626], ["Ga", "4i", 0.2599, 0, 0.9316], ["Ge", "4i", 0.3818, 0, 0.714]]}}, "notes_on_the_results": {"notes": ["The relaxed crystal is itself among the listed phases, one from Alexandria.", "No moments survive from a start with parallel spins.", "Its electrons could fill whole bands, but these overlap the next by at least 1.20 eV."]}, "run_times": {"relaxation_and_ground_state": ["The learned potential PET-MAD, first guess at the structure, which DFT may not use (9 atoms): 11 s on 4 vCPUs (AMD EPYC).", "r²SCAN single point, 2 runs (9 atoms): 15 s (162 k-points, light settings) and 17 s (48 k-points, spin-polarised) on 4 vCPUs (AMD EPYC).", "r²SCAN single point, 2 runs (9 atoms): 8 s (162 k-points, spin-polarised, light settings) and 11 s (480 k-points) on 16 vCPUs (AMD EPYC).", "r²SCAN relaxation (9 atoms, 200 k-points, 6 steps): 13 s on 16 vCPUs (AMD EPYC).", "r²SCAN single point with band energies (9 atoms, 240 k-points, bands at 347 k-points): 17 s on 16 vCPUs (AMD EPYC).", "Together these used 16 vCPU-minutes."]}}